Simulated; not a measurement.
{"title": "Selective deposition: the packing of a layer of PhCOOH [benzoic acid] on amorphous Si₃N₄ with 4.3 NH₂ and 4.3 NH per nm²", "series": [{"series": "Selective deposition: a layer of PhCOOH [benzoic acid] on each surface", "what_changes": "the surface"}, {"series": "Selective deposition: a layer of each inhibitor on amorphous Si₃N₄ with 4.3 NH₂ and 4.3 NH per nm²", "what_changes": "the inhibitor"}], "layer": "a layer of C₇H₅O₂ from PhCOOH, held by O–Si bonds, in place of some of the face's NH₂", "equation": "PhCOOH + NH₂* → C₇H₅O₂* + NH₃", "notation": "A star marks what is bound to the surface.", "method": {"slab": "The slab was cut from a glass that learned NEP potentials quenched from the melt, and that r²SCAN+rVV10 relaxed to zero stress. Its lower part is held, and the cut bonds there are capped with H. The learned PET-MAD-S 1.6 annealed both the glass and the slab's top, and r²SCAN+rVV10 then chose among several forms. For this record DFT relaxed all but the 39 held atoms of the slab's 105 (Si₃₁N₄₆H₂₈), in a periodic cell of 10.73 by 10.87 Å at 87° (1.16 nm²) that is 30 Å high.", "dft": "Plane-wave PAW DFT, with a cutoff of 540 eV (around which the plane waves fade out), the Γ point alone, Gaussian smearing of 0.01 eV and a dipole correction. Each gas is one molecule in a box, at the same cutoff. Structures were converged on r²SCAN+rVV10's own forces, nearly always to 0.04 eV/Å, and to 0.1 unless a doubt says otherwise, by our optimiser, in which a learned potential only chooses the next point. Each energy is then a single point with a search for lower electronic states, magnetic ones included. The values in HSE06-D3(BJ), optB88-vdW, rev-vdW-DF2 and ωB97M-V are such single points on r²SCAN+rVV10's structures, and not those methods' own minima or saddles.", "form": "Its form is the product of a first reaction on the clean face: condensation of its O–H with the face's N–H group. Our rule on r²SCAN+rVV10's rates picked it as the likeliest to last, of the forms that were calculated.", "search": "Molecules were added one at a time, from 405 starts in all, which the potential PET-MAD (PET-MAD-S 1.6, learned from r²SCAN without spin), with D3(BJ) added, relaxed and ranked. In that search each took the lowest site that was left, and the earlier ones kept theirs, though DFT may have preferred other sites at each coverage. The best were also annealed from 450 K with a second learned potential. At each listed coverage DFT took a few steps from the best few of each search, and relaxed the lowest. A lower packing may exist."}, "known_errors": ["This method's transition states missed our check against measurements: r²SCAN+rVV10 put 18 of 19, mostly of small molecules on silicon and metals, lower against the gas than experiments do, and was off by 0.38 eV on average (76% of their mean size, or 3.7 decades in a rate at 250 °C), and rev-vdW-DF2 by 0.30 eV (59%). A second check judged r²SCAN+rVV10's mean errors by pass marks that we fixed beforehand. Its measurements are mostly of small molecules, and its desorptions mostly of weakly bound ones, near 200 K. The 55 free-energy barriers to desorption from metals were 22% off, mostly too high, which passes, but is no better than guessing one value for all (rev-vdW-DF2 was 30% off, mostly too low, and misses). Without Au and Ag r²SCAN+rVV10's error is 32%, which would miss. The 31 on bare oxides and graphite were 18% off, which passes (rev-vdW-DF2 was 29% off, and misses). The 20 prefactors of desorption were 1.5 decades off, mostly too high, which only just passes, but is no better than guessing one value for all. The 16 free-energy barriers to a first reaction on metals were 26% off, mostly too low, which misses (rev-vdW-DF2 was 26% off, mostly too low, and misses). The 14 free-energy barriers to a layer's decomposition on metals were 51% off, mostly too high, which misses, and is no better than guessing one value for all (rev-vdW-DF2 was 50% off, and misses). The worst was four times too high, in a perfect layer that left its fragments no free site, and 3 more layers gave no value. The 10 chances that a precursor reacts at a collision were 4.2 decades off, too high in 8, which misses, and is no better than guessing one value for all (rev-vdW-DF2 was 4.0 decades off, too high in 8, and misses). About half of those references are our estimates from the dose that saturates a face, whereas the calculation is for its best site. The 12 chances that H₂ or CH₄ reacts at a collision with a metal were 1.6 decades off, too high in 12, which passes (rev-vdW-DF2 was 1.0 decades off, too high in 10, and passes). The 43 full layers' densities were 27% off, which misses. On metals the outcome was right for 42 of 43 molecules that react on heating, and 18 of 27 that leave whole, which misses. Another 5 of its slowest cases hadn't ended. No rate was checked for a precursor of Mo, Ru or Hf, on a native oxide, or for any precursor on a layer.", "Of 30 random early layers that were searched again, twice as hard and from another seed, 28 (nine on conductors) were compared in r²SCAN+rVV10, as the other two had since been given another form. The full layer's count changed in 10 (36%), by one molecule in seven and by two in three, so its density is rough. At the same coverage the mean energy of adding moved by 0.05 eV on average (4% of its mean size), either way. The first molecule's moved by over 0.1 eV in five, and by 0.69 eV (32%) at most.", "This is one patch of 1.2 nm² of one glass, whose sites differ from each other and from other patches'. Its top has tetrahedra that share an edge, which may be unusually reactive.", "Every molecule takes one form, that of the first on the clean face, and counts only if it lies about as close to the face as that. Later reactions, such as further bonds to the face or cross-links, are left out, as are the barriers to adding each molecule. The cell holds a whole number of molecules, so the density comes in steps of 0.86 per nm². A real layer has disorder and gaps that so small a cell can't show.", "Energies are electronic ones, extrapolated to no smearing, with no zero-point, thermal or entropy terms and no spin–orbit coupling. They hold for this slab and coverage, and the slab's size wasn't varied for this case.", "These are calculated steps on ideal slabs, and no forecast of whether or where a film grows, even where the methods agree. A rule that we built on such steps called 22 of 50 published cases of selective deposition rightly (44%), where always saying “no selectivity” gets 25.", "The Si₃N₄ slab isn't in its lowest form. The values here count from the slab as it was prepared, unless they say otherwise."], "coverages": {"about": "An energy of adding is the equation's, for each molecule that was added since the row before, and is negative where that is favourable. Heights are those of each molecule's top atom above the clean face's four highest heavy atoms. The hidden share and the widest opening (a circle's diameter) are of the molecules' van der Waals spheres, seen from straight above. The spacing is the mean distance to the nearest molecule's foot. Charges are Bader's, for each molecule's largest fragment. All but the energies are r²SCAN+rVV10's.", "in_order": [{"molecules": 0, "per_nm2": 0.0, "protons_on_the_face": {"N–H": 15}, "dipole_e_Å": 0.48, "levels_from_the_vacuum_eV": {"highest_filled": -4.53, "lowest_empty": -0.76}}, {"molecules": 1, "per_nm2": 0.9, "energy_of_adding_eV": {"r²SCAN+rVV10": -0.93, "rev-vdW-DF2": -0.85, "optB88-vdW": -1.02, "HSE06-D3(BJ)": -0.96, "ωB97M-V": -1.01}, "bonds_to_the_face": {"O–Si": {"for_each_molecule": 1.0, "mean_Å": 1.71}}, "heights_Å": [4.6], "spacing_Å": 10.7, "hidden_share": 0.29, "widest_opening_Å": 8.1, "charge_e": -0.88, "protons_on_the_face": {"N–H": 13}, "dipole_e_Å": 0.51, "levels_from_the_vacuum_eV": {"highest_filled": -4.47, "lowest_empty": -1.96}}, {"molecules": 2, "per_nm2": 1.7, "bonds_to_the_face": {"O–Si": {"for_each_molecule": 1.0, "mean_Å": 1.69}}, "hydrogen_bonds": {"the face's N–H to its O": {"for_each_molecule": 1.0, "mean_Å": 2.2}}, "heights_Å": [4.7, 5.4], "spacing_Å": 5.6, "hidden_share": 0.48, "widest_opening_Å": 5.6, "charge_e": -0.88, "protons_on_the_face": {"N–H": 11}, "dipole_e_Å": 0.51, "levels_from_the_vacuum_eV": {"highest_filled": -4.5, "lowest_empty": -2.13}}, {"molecules": 3, "per_nm2": 2.6, "bonds_to_the_face": {"O–Si": {"for_each_molecule": 1.0, "mean_Å": 1.68}}, "hydrogen_bonds": {"the face's N–H to its O": {"for_each_molecule": 0.3, "mean_Å": 2.26}}, "heights_Å": [4.3, 5.4, 6.2], "spacing_Å": 4.1, "hidden_share": 0.69, "widest_opening_Å": 5.5, "charge_e": -0.87, "protons_on_the_face": {"N–H": 9}, "dipole_e_Å": 0.38, "levels_from_the_vacuum_eV": {"highest_filled": -4.72, "lowest_empty": -1.92}}, {"molecules": 4, "per_nm2": 3.4, "bonds_to_the_face": {"O–Si": {"for_each_molecule": 1.0, "mean_Å": 1.69}}, "hydrogen_bonds": {"the face's N–H to its O": {"for_each_molecule": 0.5, "mean_Å": 2.19}}, "heights_Å": [4.6, 5.2, 5.3, 5.9], "spacing_Å": 4.0, "hidden_share": 0.86, "widest_opening_Å": 2.6, "charge_e": -0.86, "protons_on_the_face": {"N–H": 7}, "dipole_e_Å": 0.4, "levels_from_the_vacuum_eV": {"highest_filled": -4.67, "lowest_empty": -1.88}}, {"molecules": 5, "per_nm2": 4.3, "is": "the full layer", "bonds_to_the_face": {"O–Si": {"for_each_molecule": 1.0, "mean_Å": 1.67}}, "hydrogen_bonds": {"the face's N–H to its O": {"for_each_molecule": 0.4, "mean_Å": 2.0}}, "heights_Å": [5.1, 5.4, 5.4, 5.4, 6.2], "spacing_Å": 3.3, "hidden_share": 0.97, "widest_opening_Å": 0.7, "charge_e": -0.86, "protons_on_the_face": {"N–H": 5}, "dipole_e_Å": 0.4, "levels_from_the_vacuum_eV": {"highest_filled": -4.66, "lowest_empty": -1.83}}]}, "full_layer": {"criterion": "By our own criterion the layer is full once further molecules would each gain over 0.6 eV less than the first, on average. That includes 0.1 eV, as its first molecule lies deeper than in the separate calculation on the clean face. The rest is the least limit that we use.", "molecules": 5, "per_nm2": 4.3, "beyond": "The search saw no open site left of the sort that this form needs.", "count_by_each_method_among_the_listed_coverages": {"r²SCAN+rVV10": 5, "rev-vdW-DF2": 5, "optB88-vdW": 5, "HSE06-D3(BJ)": 5, "ωB97M-V": 5}}, "values": [{"quantity": "the energy of adding the first molecule", "eV": {"r²SCAN+rVV10": -0.93, "rev-vdW-DF2": -0.85, "optB88-vdW": -1.02, "HSE06-D3(BJ)": -0.96, "ωB97M-V": -1.01}, "agreement": "The slab's 5 methods with dispersion agree on the sign, and span 0.17 eV, or 18% of r²SCAN+rVV10's value."}, {"quantity": "the mean energy of adding a molecule, up to the full layer", "eV": {"r²SCAN+rVV10": -0.8, "rev-vdW-DF2": -0.71, "optB88-vdW": -0.94, "HSE06-D3(BJ)": -0.79, "ωB97M-V": -0.89}, "agreement": "The slab's 5 methods with dispersion agree on the sign, and span 0.23 eV, or 29% of r²SCAN+rVV10's value."}], "structure": {"about": "The full layer as r²SCAN+rVV10 relaxed it, in Å, without the hydrogens on carbon. The vacuum lies along +z.", "cell_in_the_plane": [[10.73, 0.0], [0.59, 10.85]], "molecules": ["O 3.47 5.26 14.31; C 2.31 5.26 14.66; O 1.29 4.93 13.86; C 1.84 5.65 16.01; C 2.68 5.44 17.10; C 2.25 5.75 18.38; C 0.98 6.30 18.58; C 0.15 6.53 17.49; C 0.57 6.19 16.21", "O 8.70 7.90 15.30; C 7.51 7.84 15.09; O 6.99 7.55 13.88; C 6.47 8.15 16.10; C 6.90 8.60 17.35; C 5.97 8.97 18.31; C 4.61 8.88 18.03; C 4.18 8.40 16.80; C 5.11 8.02 15.84", "O 5.48 0.89 15.00; C 5.75 2.07 15.00; O 6.23 2.70 13.90; C 5.66 2.91 16.22; C 5.28 2.27 17.40; C 5.28 2.97 18.60; C 5.68 4.30 18.63; C 6.04 4.94 17.45; C 6.02 4.26 16.24", "O 8.93 4.75 15.00; C 8.97 3.53 14.97; O 9.00 2.82 13.85; C 8.92 2.69 16.18; C 9.01 3.30 17.43; C 8.90 2.53 18.58; C 8.66 1.16 18.48; C 8.58 0.56 17.24; C 8.72 1.31 16.09", "O 2.54 2.72 15.68; C 1.66 1.90 15.78; O 0.80 1.63 14.76; C 1.42 1.12 17.01; C 1.85 1.66 18.22; C 1.66 0.96 19.40; C 1.09 -0.31 19.36; C 0.69 -0.87 18.15; C 0.84 -0.15 16.97"], "atoms_of_the_face_that_they_are_bonded_to": "Si 9.42 2.75 12.26; Si 6.44 1.74 12.53; Si 1.43 4.24 12.33; Si 7.94 7.51 12.49; Si 1.28 1.39 13.19"}, "run_times": ["search for a layer's packing with the learned potential PET-MAD and D3(BJ), 6 runs (119 to 189 atoms): 2 to 482 s each on 32 vCPUs (AMD EPYC).", "r²SCAN+rVV10 relaxation, with the learned potential PET-MAD choosing the steps, 3 runs (105 to 149 atoms): 31 to 84 s each on 16 vCPUs (AMD EPYC, Intel Xeon).", "r²SCAN+rVV10 single point, with a search for lower electronic states, 8 runs (105 to 160 atoms): 39 to 168 s each on 16 vCPUs (AMD EPYC, Intel Xeon).", "anneals by molecular dynamics, and relaxations with a learned potential, and not DFT, 5 runs (116 to 160 atoms): 123 to 152 s each on one shared H100.", "r²SCAN+rVV10 start of a relaxation, with the learned potential PET-MAD choosing the steps, 25 runs (116 to 160 atoms): 28 to 176 s each on 16 vCPUs (AMD EPYC, Intel Xeon).", "r²SCAN+rVV10 relaxation of a molecule in the DFT code, with the learned potential PET-MAD choosing the steps, 2 runs (4 to 15 atoms): 16 to 28 s each on 8 vCPUs (AMD EPYC).", "r²SCAN+rVV10 single point of a molecule in the DFT code, with a search for lower electronic states, 2 runs (4 to 15 atoms): 16 to 41 s each on 8 vCPUs (AMD EPYC).", "search for a layer's weakest molecule with the learned potential PET-MAD and D3(BJ) (175 atoms): 69 s on 16 vCPUs (Intel Xeon).", "rev-vdW-DF2 single point, with a search for lower electronic states, 7 runs (105 to 160 atoms): 33 to 201 s each on 16 vCPUs (AMD EPYC, Intel Xeon).", "optB88-vdW single point, with a search for lower electronic states, 7 runs (105 to 160 atoms): 31 to 235 s each on 16 vCPUs (AMD EPYC, Intel Xeon).", "HSE06-D3(BJ) single point, with a search for lower electronic states (105 atoms): 13 s on one H200.", "ωB97M-V single point, with a search for lower electronic states (105 atoms): 24 s on one H200.", "HSE06-D3(BJ) single point, with a search for lower electronic states, 6 runs (116 to 160 atoms): 156 to 553 s each on 16 vCPUs (AMD EPYC, Intel Xeon).", "ωB97M-V single point, with a search for lower electronic states, 6 runs (116 to 160 atoms): 627 to 2,071 s each on 16 vCPUs (AMD EPYC, Intel Xeon).", "rev-vdW-DF2 single point of a molecule in the DFT code, with a search for lower electronic states, 2 runs (4 to 15 atoms): 13 to 83 s each on 8 vCPUs (AMD EPYC, Intel Xeon).", "optB88-vdW single point of a molecule in the DFT code, with a search for lower electronic states, 2 runs (4 to 15 atoms): 13 to 86 s each on 8 vCPUs (AMD EPYC, Intel Xeon).", "HSE06-D3(BJ) single point of a molecule in the DFT code, with a search for lower electronic states, 2 runs (4 to 15 atoms): 14 to 127 s each on 8 vCPUs (AMD EPYC, Intel Xeon).", "ωB97M-V single point of a molecule in the DFT code, with a search for lower electronic states, 2 runs (4 to 15 atoms): 38 to 406 s each on 8 vCPUs (AMD EPYC, Intel Xeon)."]}